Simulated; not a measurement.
{"formula": "SnO2", "space_group": "P4_2/mnm", "property": "a dopant's or impurity's charge states, levels and formation energy", "of": {"defect": "Sc on Sn's site"}, "series": ["Guests on Sn's site in SnO2 (P4_2/mnm)", "Sc on Sn's site in different crystals"], "results": {"r²SCAN": {"method": {"name": "r²SCAN supercell at one k-point, searched from several starting structures in PBEsol, corrected for its size, and set against HSE06's band edges, with the energies of the states that are stable or nearly so from a larger supercell of 144 atoms", "program": "VASP 6.6.1 for the supercells and the alignment of the band edges, and our DFT code for the host's permittivities, gap in HSE06 and competing phases, with our own scripts for the search, the relaxations and the size correction", "known_error": "As it's run here, 23 levels of single acceptors were 0.20 eV from measured ones on average, or 48% of their mean depth, and mostly too deep. It gave no value for 1 more, which may be the harder ones. The tests of the method as it's run here weren't blind: the calculation, and our rules for which values count, were refined after results on those cases had been seen, though nothing was fitted to them. With earlier builds and no larger supercell, a blind test missed our pass mark on 15 acceptors, whose depths were 0.20 eV from measured ones on average (75% of the mean depth), and mostly too large. Localised holes have come out as much as 0.8 eV too deep, which for Zn in Ga₂O₃ was 108% of the measured depth. Formation energies were checked only for 8 interstitial 3d metals in Si, and were 0.43 eV (16%) from measured ones on average, and mostly too low.", "formation_energies": "They are VASP's, all lowered by 0.01 eV, which is our DFT code's difference from it on single points at a charge of −1, each with its own elements. That is because VASP's PAW files here are lighter."}, "values": {"host_band_gap_in_HSE06_eV": 2.85, "stable_charges": [0, -1], "further_charges_may_be_stable": true, "transition_levels": [{"charges": "0/-1", "rests_on": "the carrier's orbital in the distorted cell without it, which avoids self-interaction", "above_valence_band_eV": 0.86, "below_conduction_band_eV": 1.99, "kind": "hole localised at the defect"}], "formation_energy_with_fermi_level_at_valence_band_top_eV": {"+1": 2.16, "0": 2.08, "-1": 2.94}, "formation_energy_with_fermi_level_in_mid_gap_eV": 1.52, "growth_for_these_energies": {"favours_the_defect": "most", "chemical_potentials_from_elements_at_0_K_eV": {"Sc": -8.01, "Sn": -3.41}, "in_equilibrium_with": ["O₂ gas at 1000 K and 1 bar", "solid Sc₂O₃ from the Materials Project"]}, "unpaired_electrons": {"0": 1, "-1": 0}, "capture_of_a_carrier": {"charge_before": 0, "captures": "electron", "zero_phonon_line_eV": 1.99, "relaxation_energy_eV": 1.03, "mean_phonon_energy_meV": 52, "huang_rhys_factor": 19.7, "classical_barrier_to_nonradiative_capture_eV": 0.22, "emission_peak_if_radiative_eV": 0.96, "emission_width_at_300_K_eV": 0.62}}, "bader_charges": {"method": "Bader's partition of r²SCAN's density in our DFT code, on VASP's structures and spins, in units of e. They are usually much smaller than formal charges.", "by_the_cell's_charge": {"−1": {"guest": 2.16, "atom_that_it_replaces": 2.63, "nearest_neighbours": [{"element": "O", "count": 6, "mean_charge": -1.33, "in_the_perfect_crystal": -1.31}]}}}, "second_code": {"method": "Our DFT code repeated the stable states in r²SCAN as single points on VASP's structures and spins, with its own PAW files and its own energies of the elements. It then searched each for a lower electronic state, with the spin free and the atoms held. The structures, the band edges, any change in a larger supercell and any hydrogen-like estimate are taken from the first calculation, so those aren't checked. For a localised carrier only the closed shell at its structure was repeated, since its energy is taken from that.", "levels_above_valence_band": {"(0/−1)": {"VASP_eV": 0.86, "dft_eV": 0.84, "difference_as_percent_of_the_gap": -0.8}}, "formation_energy_from_the_elements_in_mid_gap": {"VASP_eV": -3.06, "dft_eV": -3.08, "difference_as_percent": -0.5}, "search_by_charge": {"−1": "It found no state more than 0.05 eV lower."}}}, "HSE06": {"method": {"name": "HSE06 supercell at one k-point, with the atoms relaxed from where r²SCAN left them after a search in PBEsol, and corrected for its size, with r²SCAN's changes of energy in a larger supercell of 144 atoms", "program": "Our DFT code, after the semilocal runs in VASP 6.6.1, with our own scripts for the search, the relaxations and the size correction", "known_error": "As it's run here, 22 levels of single acceptors were 0.12 eV from measured ones on average, or 29% of their mean depth. It gave no value for 2 more, which may be the harder ones. The tests of the method as it's run here weren't blind: the calculation, and our rules for which values count, were refined after results on those cases had been seen, though nothing was fitted to them. It usually binds a localised hole less deeply than the study in r²SCAN does."}, "values": {"host_band_gap_eV": 2.86, "stable_charges": [1, 0, -1], "further_charges_may_be_stable": true, "transition_levels": [{"charges": "+1/0", "above_valence_band_eV": 0.36, "below_conduction_band_eV": 2.5}, {"charges": "0/-1", "above_valence_band_eV": 0.57, "below_conduction_band_eV": 2.3}], "capture_of_a_carrier": {"charge_before": 0, "captures": "electron", "zero_phonon_line_eV": 2.3, "relaxation_energy_eV": 1.24, "mean_phonon_energy_meV": 50, "huang_rhys_factor": 24.9, "classical_barrier_to_nonradiative_capture_eV": 0.22, "emission_peak_if_radiative_eV": 1.06, "emission_width_at_300_K_eV": 0.68}}}, "DD-RSH-CAM": {"method": {"name": "DD-RSH-CAM supercell at one k-point, with the atoms relaxed from where r²SCAN left them after a search in PBEsol, and from its own state with a further hole, and corrected for its size, with r²SCAN's changes of energy in a larger supercell of 144 atoms", "program": "Our DFT code, after the semilocal runs in VASP 6.6.1, with our own scripts for the search, the relaxations and the size correction", "known_error": "As it's run here, 20 levels of single acceptors were 0.53 eV from measured ones on average, or 122% of their mean depth, and mostly too deep. We count that as a miss. It gave no value for 4 more, which may be the harder ones. The tests of the method as it's run here weren't blind: the calculation, and our rules for which values count, were refined after results on those cases had been seen, though nothing was fitted to them. Localised holes have come out over 1 eV too deep, which for Li in MgO is over 150% of the measured depth."}, "values": {"host_band_gap_eV": 4.14, "stable_charges": [1, 0, -1], "further_charges_may_be_stable": true, "transition_levels": [{"charges": "+1/0", "above_valence_band_eV": 1.53, "below_conduction_band_eV": 2.61}, {"charges": "0/-1", "above_valence_band_eV": 1.81, "below_conduction_band_eV": 2.33}], "capture_of_a_carrier": {"charge_before": 0, "captures": "electron", "zero_phonon_line_eV": 2.33, "relaxation_energy_eV": 1.41, "mean_phonon_energy_meV": 50, "huang_rhys_factor": 28.3, "classical_barrier_to_nonradiative_capture_eV": 0.15, "emission_peak_if_radiative_eV": 0.92, "emission_width_at_300_K_eV": 0.72}}}}, "agreement": "The functionals r²SCAN, HSE06 and DD-RSH-CAM agree that this defect can turn negative (an acceptor level), but not on whether it can also turn positive (a donor level): in r²SCAN it is stable at a charge of 0 and −1; in HSE06 and DD-RSH-CAM at +1, 0 and −1. A level counts here however deep it is, and needn't dope the crystal. Further charges may be stable in each. Of the levels that can be compared, (0/−1) differs most: r²SCAN, HSE06 and DD-RSH-CAM put it 30%, 20% and 44% of the way up their gaps, and differ by 24% of the gap. These results aren't independent: the hybrids start from r²SCAN's structures and spins, from each other's, or from their own with a further hole, and try no other charge, and r²SCAN takes HSE06's band edges. At a charge of +1 their spins differ, with a net moment of 0 μB in r²SCAN, 0 μB in HSE06 and 2 μB in DD-RSH-CAM.", "formation_energy_from_the_elements_in_mid_gap": {"about": "The guest comes from its element at 0 K, and any atom that it replaces returns to its own, so no compound limits their chemical potentials. The Fermi level is in the middle of HSE06's gap, and each method has its own lowest charge there. The elements have r²SCAN's structures and magnetic orders in each method, but for weak moments and moves worth under 0.05 eV, and any change that r²SCAN found in a larger supercell is added in each, unless the notes on HSE06 say otherwise. Unless it's noted otherwise, the r²SCAN and rev-vdW-DF2 values are VASP's, shifted by our DFT code's difference from it on single points in r²SCAN. The HSE06 value comes from the same code and supercells as its levels, with no dispersion forces. The rev-vdW-DF2 value comes from single points in VASP on r²SCAN's structures and spins, at each charge within 0.5 eV of the lowest in r²SCAN. HSE06's and rev-vdW-DF2's formation energies haven't been checked against measurements. HSE06's value rests on elemental Sc, and a hybrid is poorly suited to a metal with partly filled d bands.", "r²SCAN": {"program": "VASP, shifted towards our DFT code", "charge": -1, "energy_eV": -3.08}, "HSE06": {"program": "our DFT code", "charge": -1, "energy_eV": -3.35, "by_charge_with_fermi_level_at_valence_band_top_eV": {"+1": -2.84, "0": -2.48, "−1": -1.92}}, "rev-vdW-DF2": {"program": "VASP, shifted towards our DFT code", "charge": -1, "energy_eV": -3.08}, "agreement": {"on_the_sign": "they agree", "spread_eV": 0.27, "spread_as_percent_of_the_mean_size": 9}}, "explaining_quantities": {"about": "These are for the first supercell, and the charges that came out stable, except those whose energy is only an estimate. Each functional relaxes from the last one's structure, and stops once it's predicted to gain under 8 meV more (16 in r²SCAN, after its first step), so distances may be a few hundredths of an Å off its own minimum, or still the last one's. One k-point can split bonds that should be equal, by as much as 6% for a soft centre in a narrow gap, and so a splitting of that size doesn't show a real distortion. A guest's move off its site may be false too. Orbitals are Kohn–Sham ones at the supercell's one k-point, which misses the band edges, and count from that functional's own valence-band top with no correction for the cell's charge, so they aren't transition levels. The nearest atoms needn't all be bonded.", "host_band_edges_on_r²SCAN's_structure_with_the_mean_potentials_aligned": {"r²SCAN": {"valence_band_top_eV": 0.0, "conduction_band_bottom_eV": 1.8}, "HSE06": {"valence_band_top_eV": -0.92, "conduction_band_bottom_eV": 1.93}}, "host_static_permittivity_in_r²SCAN_principal_values": [9.6, 12.0, 12.0], "r²SCAN": {"moments_and_shares": "within VASP's atomic spheres", "nearest_atoms_of_the_replaced_atom_Å": {"O": [2.06, 2.06, 2.07, 2.07, 2.07, 2.07]}, "by_charge": {"0": {"nearest_atoms_Å": {"O": [2.01, 2.07, 2.08, 2.09, 2.1, 2.27]}, "guest_off_its_site_Å": 0.14, "largest_move_of_a_host_atom_Å": 0.11, "percent_of_the_trapped_carrier_on_the_guest": 0}, "-1": {"nearest_atoms_Å": {"O": [2.09, 2.09, 2.1, 2.11, 2.11, 2.11]}, "guest_off_its_site_Å": 0.0, "largest_move_of_a_host_atom_Å": 0.04, "the_cell's_moment_μB": 0, "highest_filled_orbital": {"eV": -0.04, "percent_on_the_guest": 0}, "lowest_empty_orbital": {"eV": 2.94, "percent_on_the_guest": 0}}}}, "HSE06": {"moments_and_shares": "Hirshfeld's and Voronoi's, in our DFT code", "nearest_atoms_of_the_replaced_atom_Å": {"O": [2.06, 2.06, 2.06, 2.06, 2.06, 2.06]}, "by_charge": {"+1": {"nearest_atoms_Å": {"O": [1.97, 1.99, 2.08, 2.09, 2.13, 2.21]}, "guest_off_its_site_Å": 0.3, "largest_move_of_a_host_atom_Å": 1.08, "the_cell's_moment_μB": 0, "highest_filled_orbital": {"eV": -0.13, "percent_on_the_guest": 0}, "lowest_empty_orbital": {"eV": 3.82, "percent_on_the_guest": 0}}, "0": {"nearest_atoms_Å": {"O": [2.01, 2.08, 2.08, 2.09, 2.1, 2.26]}, "guest_off_its_site_Å": 0.15, "largest_move_of_a_host_atom_Å": 0.13, "the_cell's_moment_μB": 1, "moment_on_the_guest_μB": 0.0, "highest_filled_orbital": {"eV": -0.12, "percent_on_the_guest": 0}, "lowest_empty_orbital": {"eV": 1.53, "percent_on_the_guest": 1}}, "-1": {"no_atom_moved_in_this_functional": true, "nearest_atoms_Å": {"O": [2.09, 2.1, 2.1, 2.1, 2.1, 2.1]}, "guest_off_its_site_Å": 0.0, "largest_move_of_a_host_atom_Å": 0.04, "the_cell's_moment_μB": 0, "highest_filled_orbital": {"eV": -0.04, "percent_on_the_guest": 0}, "lowest_empty_orbital": {"eV": 4.03, "percent_on_the_guest": 0}}}}, "DD-RSH-CAM": {"moments_and_shares": "Hirshfeld's and Voronoi's, in our DFT code", "nearest_atoms_of_the_replaced_atom_Å": {"O": [2.06, 2.06, 2.06, 2.06, 2.07, 2.07]}, "by_charge": {"+1": {"nearest_atoms_Å": {"O": [1.99, 2.0, 2.08, 2.08, 2.27, 2.28]}, "guest_off_its_site_Å": 0.28, "largest_move_of_a_host_atom_Å": 0.14, "the_cell's_moment_μB": 2, "moment_on_the_guest_μB": 0.01, "highest_filled_orbital": {"eV": -0.15, "percent_on_the_guest": 0}, "lowest_empty_orbital": {"eV": 3.83, "percent_on_the_guest": 1}}, "0": {"nearest_atoms_Å": {"O": [2.01, 2.1, 2.1, 2.1, 2.11, 2.28]}, "guest_off_its_site_Å": 0.16, "largest_move_of_a_host_atom_Å": 0.15, "the_cell's_moment_μB": 1, "moment_on_the_guest_μB": 0.01, "highest_filled_orbital": {"eV": -0.1, "percent_on_the_guest": 0}, "lowest_empty_orbital": {"eV": 3.88, "percent_on_the_guest": 1}}, "-1": {"nearest_atoms_Å": {"O": [2.11, 2.11, 2.11, 2.11, 2.11, 2.11]}, "guest_off_its_site_Å": 0.0, "largest_move_of_a_host_atom_Å": 0.05, "the_cell's_moment_μB": 0, "highest_filled_orbital": {"eV": -0.04, "percent_on_the_guest": 0}, "lowest_empty_orbital": {"eV": 5.38, "percent_on_the_guest": 0}}}}}, "structure": {"host": {"relaxed_in": "r²SCAN", "relaxed_by": "our DFT code", "cell": {"a": 4.759, "c": 3.201}, "sites": [["Sn", "2a", 0, 0, 0], ["O", "4f", 0.3059, 0.3059, 0]], "starting_structure": "a measured one from the Crystallography Open Database"}, "defect_in_r²SCAN": {"supercell_vectors_Å": [[9.519, 0.0, 0.0], [0.0, 9.519, 0.0], [0.0, 0.0, 9.603]], "the_16_nearest_atoms_from_the_guest_by_charge_Å": {"0": [["O", -0.87, 0.88, -1.59], ["O", -1.36, -1.56, 0.1], ["O", 1.56, 1.37, 0.1], ["O", -0.85, 0.84, 1.71], ["O", 1.01, -1.0, -1.54], ["O", 1.04, -1.03, 1.73], ["Sn", 0.09, -0.09, -3.11], ["Sn", 0.02, -0.01, 3.32], ["O", -1.37, 3.21, 0.07], ["O", -3.21, 1.37, 0.07], ["Sn", -2.3, 2.31, -1.54], ["Sn", -2.28, 2.29, 1.68], ["Sn", 2.46, 2.28, -1.51], ["Sn", -2.28, -2.46, -1.51], ["O", 1.53, -3.37, 0.1], ["O", 3.38, -1.54, 0.09]], "-1": [["O", 1.48, 1.48, 0.0], ["O", -1.48, -1.48, 0.0], ["O", -0.94, 0.93, 1.64], ["O", 0.94, -0.94, 1.64], ["O", 0.94, -0.94, -1.64], ["O", -0.94, 0.94, -1.64], ["Sn", 0.0, 0.0, 3.19], ["Sn", 0.0, 0.0, -3.19], ["O", -1.46, 3.31, 0.0], ["O", 1.46, -3.32, 0.0], ["O", -3.32, 1.46, 0.0], ["O", 3.32, -1.46, 0.0], ["Sn", -2.37, 2.36, 1.6], ["Sn", -2.37, 2.36, -1.6], ["Sn", 2.37, -2.37, 1.6], ["Sn", 2.37, -2.37, -1.6]]}}}, "notes": {"on all the methods": ["Charges from +1 to −1 were calculated, in a supercell of 72 atoms whose images lie 9.5 Å apart. There, at one mean-value k-point, away from Γ, VASP relaxed 31 defect structures with PBEsol, and then, with r²SCAN, the best at each charge that the defect held. A relaxation stops, often at its first step in the second functional, once it is predicted to gain under 4 meV more in the first or 8 meV in the second (16 after its first step), and that gain is counted. One that runs out of steps may have up to 50 meV left. The size correction (after Kumagai and Oba) uses a static permittivity of 9.6 to 12.0 by axis. Of the structures in PBEsol, 16 began from random distortions, at charges of +1 and −1, and twelve of these came to no usable end. Where PBEsol left other forms near the best there, the lowest few were relaxed in r²SCAN too. Last, three in PBEsol began from the best structure of a nearby charge. That stage found no clearly lower state that is counted.", "Only the nearest neighbours are listed, so longer bonds may be left out.", "Every value leaves out spin–orbit coupling, which in r²SCAN hardly changes the host's gap.", "The host was relaxed with its symmetry kept. On a coarser k-mesh that both codes took, VASP's gap with the supercell's PAW files differs from our DFT code's in HSE06 by −0.016 eV (−0.5%), and in DD-RSH-CAM by −0.038 eV (−0.9%).", "DD-RSH-CAM's share of exact exchange comes from the electronic permittivity in r²SCAN, and wasn't made self-consistent. Fitted to the screening in the random-phase approximation on r²SCAN's bands, its inverse range is 1.46 Å⁻¹.", "The search can still miss a lower structure. In 91 settled defects of a random sample, twelve further random starting structures at each charge that they held lowered the least energy at some Fermi level by over 0.1 eV in 11, in r²SCAN's first supercell. The median of those falls was 0.4 eV (17% of the gap), and the largest 1.9 eV. Counting unstable charges too, 27 of 424 states fell by over 0.1 eV. This record's values include no such further random structures.", "To scale any error here, 0.1 eV is 3.5% of this crystal's gap in HSE06. The tests and other runs of ours that the methods' notes cite mostly used earlier builds of the programs."], "on r²SCAN": ["Aligned by the mean electrostatic potential, HSE06's valence-band top lies 0.92 eV below r²SCAN's, and its conduction-band bottom 0.13 eV above r²SCAN's, whose gap is 1.80 eV with the supercell's settings. Unless it is said below, a deep level stays put while those edges move, so its depth changes by that edge's shift.", "With r²SCAN, VASP also relaxed the states that are stable or nearly so in a larger supercell, of 144 atoms whose images lie 13.5 Å apart, and corrected them likewise. That changed their energies by −0.03 eV at +1, +0.02 eV at 0 with the hole trapped and +0.02 eV at −1. The results include those changes, while the structures and the relaxation that follows a capture are the first cell's. Any other charge takes the change of the nearest one that was repeated without a trapped carrier. Counting from the valence-band top, the first cell alone gave (0/−1) at 0.86 eV.", "At the level (0/−1) the hole is localised on a single O (one with 1 Sc and 2 Sn neighbours). Its energy is taken from the orbital that it empties, in the distorted cell with that orbital filled, since r²SCAN would spread it out, and moves with the valence-band top from r²SCAN to HSE06. It isn't known whether the defect can turn positive, since no starting structure put a second hole into the first one's distortion.", "At a charge of −1, it has 6 O at 2.10 Å, where Sn had 6 O at 2.06 Å. At a charge of 0 the defect has the localised hole. 79% of its orbital is on one O. The O's 2 bonds to Sn, of 2.03 Å, lengthen by 0.10 Å, and its bond to Sc, of 2.11 Å, lengthens by 0.16 Å.", "At a charge of +1 it or the atoms near it can rearrange, but the best such structure that was found misses being stable by 0.08 eV where it comes nearest: it has 6 O at 1.97 to 2.22 Å, where Sn had 6 O at 2.06 Å, and lies 0.3 Å off the site, and one O atom has moved 1.0 Å off its site, and two O have formed a bond of 1.51 Å.", "At a charge of 0 the defect can capture an electron from the conduction-band bottom, which frees 1.99 eV. The atoms then move, by 2.4 amu^½ Å in mass-weighted distance, and give 1.03 eV to phonons, so the emission peaks at 0.96 eV. Of that relaxation, 0.32 eV is the correction for the cell's size, mostly for the ions' polarisation beyond it. The motion and its forces are only those within the cell. By the forces that set off that motion, the phonons' mean energy is 52 meV, and so the Huang–Rhys factor is 20. That makes the band 0.54 eV wide at half its height in the cold, and 0.62 eV at 300 K. The two states' parabolas cross 0.22 eV up, which is the classical barrier to capture without light. Any error in HSE06's gap passes into these energies. Stiff modes rule the phonons' mean energy, so the Huang–Rhys factor is a lower bound. In our tests of an earlier version of this method in GaN, emission peaks were 0.15 to 0.9 eV too low, or 4 to 26% of its gap.", "Where Sc has a partly filled d or f shell, its levels are less sure, since r²SCAN misplaces such a shell.", "By this method a hole also traps itself in the perfect crystal, by 0.19 eV, so no more than the rest of its depth binds it to the defect.", "O₂ is taken as no richer than at 1000 K and 1 bar, and all else is at 0 K.", "HSE06 often makes so wide a gap too narrow, by a few tenths of an eV or, in the widest, by over 2 eV, so levels may lie further from one edge or both than is given, and one just inside the true gap may be missed. The edges' error also passes into the formation energies of charged states, and of those with a shallow or localised carrier.", "The chemical potentials rest on energies at 0 K in r²SCAN, by our DFT code, of the elements, the host and any competing phases, each relaxed within its symmetry and searched for lower magnetic states in small cells. Those phases were picked from lists of known and predicted crystals by earlier calculations and learned potentials' estimates, so one may have been missed. Unmeasured cells that seem to be only the host with a little of the guest weren't counted."], "on HSE06": ["Our DFT code then relaxed the perfect cell and four of the defect's structures in HSE06, on the same lattice. The perfect cell's atoms hardly moved. The valence-band top and the gap of 2.86 eV are HSE06's by our DFT code for the crystal's own cell, whose atoms were relaxed likewise, but on a k-mesh and with its symmetry kept. That widened the gap by 0.01 eV.", "At each structure's end our DFT code searched for a lower electronic state, with the net spin free. The atoms were held in that search, so it can miss a state that is lower only once they have moved. For the states that count it found none more than 0.03 eV lower.", "With r²SCAN, VASP also relaxed the states that are stable or nearly so in a larger supercell, of 144 atoms whose images lie 13.5 Å apart, and corrected them likewise. That changed their energies by −0.03 eV at +1, +0.02 eV at 0 and +0.02 eV at −1. HSE06 wasn't run in that cell, and its energies at those charges are given the same changes. Any other charge takes the change of the nearest one that was repeated without a trapped carrier. Where its own hole is spread and not trapped, that state takes the change of the one without it.", "As the Fermi level rises through the gap, the defect's charge goes from +1 to 0, then −1. (+1/0) lies 0.36 eV above the valence-band top and 2.50 eV below the conduction-band bottom. (0/−1) lies 0.57 eV above the valence-band top and 2.30 eV below the conduction-band bottom.", "Counting from the valence-band top, the study from r²SCAN's energies, in HSE06's gap of 2.85 eV on r²SCAN's structure, has (0/−1) at 0.86 eV. That study's energy at a charge of 0 isn't plain r²SCAN's, whose self-interaction tends to spread a carrier. The trapped hole's energy is taken from its orbital, as calculated in the same structure without that carrier.", "At a charge of −1, it has 6 O at 2.10 Å, where Sn had 6 O at 2.06 Å. At a charge of 0, with one unpaired electron and 83% of the atoms' spin on one O, it has 6 O at 2.01 to 2.26 Å, where Sn had 6 O at 2.06 Å. At a charge of +1, it has 6 O at 1.97 to 2.21 Å, where Sn had 6 O at 2.06 Å, and lies 0.3 Å off the site, and one O atom has moved 1.1 Å off its site, and two O have formed a bond of 1.48 Å.", "The defect's own relaxation in HSE06 gained 0.04 eV at +1, 0.02 eV at 0 and 0.00 eV at −1. With self-interaction taken out, the study in r²SCAN traps a hole 0.86 eV from the valence-band top, at a charge of 0. Methods can differ by half an eV or more on such a carrier, even on one structure.", "At a charge of 0 the defect can capture an electron from the conduction-band bottom, which frees 2.30 eV. The atoms then move, by 2.7 amu^½ Å in mass-weighted distance, and give 1.24 eV to phonons, so the emission peaks at 1.06 eV. Of that relaxation, 0.31 eV is the correction for the cell's size, mostly for the ions' polarisation beyond it. The motion and its forces are only those within the cell. By the forces that set off that motion, the phonons' mean energy is 50 meV, and so the Huang–Rhys factor is 25. That makes the band 0.58 eV wide at half its height in the cold, and 0.68 eV at 300 K. The two states' parabolas cross 0.22 eV up, which is the classical barrier to capture without light. Any error in HSE06's gap passes into these energies. Stiff modes rule the phonons' mean energy, so the Huang–Rhys factor is a lower bound. This hybrid's light, as it's calculated here, wasn't checked against measurement.", "Where Sc has a partly filled d or f shell, its levels are less sure, since its starting structures and spins come from semilocal functionals, and a hybrid too can misplace such a shell.", "No starting structure put a second hole into the first one's distortion, so a state with two may lie lower than any here, which would deepen its level or add one.", "The charge 0 is stable by only 0.10 eV, which is within this method's error, so it may not be stable at all. In the study in r²SCAN, the last hole at a charge of +1 is bound hardly more deeply, if at all, than one that traps itself in the perfect crystal, which gains 0.19 eV with its self-interaction avoided. So it may belong or pass to the host, and that charge may not be stable. HSE06 often makes so wide a gap too narrow, by a few tenths of an eV or, in the widest, by over 2 eV, so levels may lie further from one edge or both than is given, and one just inside the true gap may be missed.", "The search can miss holes that are trapped on separate anions, and the hybrid was given a further start for them only where its notes say so, on one choice of atoms. So a state with several holes may lie lower than any here, by some tenths of an eV or more, which would move or add levels on the valence band's side.", "This Sc has no valence electron left to give once the defect's charge is −1, so at +1 the further holes are on the host's atoms."], "on DD-RSH-CAM": ["Our DFT code then relaxed the perfect cell and five of the defect's structures in DD-RSH-CAM, on the same lattice. The perfect cell's atoms moved by up to 0.01 Å, which gained 0.02 eV, and the defect's structures were given the same moves beforehand. The valence-band top and the gap of 4.14 eV are DD-RSH-CAM's by our DFT code for the crystal's own cell, whose atoms were relaxed likewise, but on a k-mesh and with its symmetry kept. That widened the gap by 0.02 eV. DD-RSH-CAM's share of exact exchange falls from 100% at short range to 24% at long range, which is the inverse of the crystal's electronic permittivity, and is half way between at 0.3 Å.", "At each structure's end our DFT code searched for a lower electronic state, with the net spin free. The atoms were held in that search, so it can miss a state that is lower only once they have moved. For the states that count it found none more than 0.03 eV lower.", "At a charge of +1 the defect was also relaxed from this hybrid's state at a charge of 0, with a further hole put on another O nearby, which gave the state that counts, whose gain on relaxing is from there. It takes the larger supercell's change at 0, whatever is said of its own charge.", "With r²SCAN, VASP also relaxed the states that are stable or nearly so in a larger supercell, of 144 atoms whose images lie 13.5 Å apart, and corrected them likewise. That changed their energies by −0.03 eV at +1, +0.02 eV at 0 and +0.02 eV at −1. DD-RSH-CAM wasn't run in that cell, and its energies at those charges are given the same changes. Any other charge takes the change of the nearest one that was repeated without a trapped carrier. Where its own hole is spread and not trapped, that state takes the change of the one without it.", "As the Fermi level rises through the gap, the defect's charge goes from +1 to 0, then −1. (+1/0) lies 1.53 eV above the valence-band top and 2.61 eV below the conduction-band bottom. (0/−1) lies 1.81 eV above the valence-band top and 2.33 eV below the conduction-band bottom.", "Counting from the valence-band top, the study from r²SCAN's energies, in HSE06's gap of 2.9 eV, has (0/−1) at 0.86 eV. That puts (0/−1) 1.99 eV below HSE06's conduction-band bottom. That study's energy at a charge of 0 isn't plain r²SCAN's, whose self-interaction tends to spread a carrier. The trapped hole's energy is taken from its orbital, as calculated in the same structure without that carrier.", "At a charge of −1, it has 6 O at 2.11 Å, where Sn had 6 O at 2.06 Å. At a charge of 0, with one unpaired electron and 89% of the atoms' spin on one O, it has 6 O at 2.01 to 2.28 Å, where Sn had 6 O at 2.06 Å. At a charge of +1, with two unpaired electrons and 90% of the atoms' spin on two O, it has 6 O at 1.99 to 2.28 Å, where Sn had 6 O at 2.06 Å, and lies 0.3 Å off the site.", "The defect's own relaxation in DD-RSH-CAM gained 0.61 eV at +1, 0.06 eV at 0 and 0.01 eV at −1. With self-interaction taken out, the study in r²SCAN traps a hole 0.86 eV from the valence-band top, at a charge of 0. Methods can differ by half an eV or more on such a carrier, even on one structure.", "At a charge of 0 the defect can capture an electron from the conduction-band bottom, which frees 2.33 eV. The atoms then move, by 3.0 amu^½ Å in mass-weighted distance, and give 1.41 eV to phonons, so the emission peaks at 0.92 eV. Of that relaxation, 0.32 eV is the correction for the cell's size, mostly for the ions' polarisation beyond it. The motion and its forces are only those within the cell. By the forces that set off that motion, the phonons' mean energy is 50 meV, and so the Huang–Rhys factor is 28. That makes the band 0.62 eV wide at half its height in the cold, and 0.72 eV at 300 K. The two states' parabolas cross 0.15 eV up, which is the classical barrier to capture without light. Any error in DD-RSH-CAM's gap passes into these energies. Stiff modes rule the phonons' mean energy, so the Huang–Rhys factor is a lower bound. This hybrid's light, as it's calculated here, wasn't checked against measurement.", "Where Sc has a partly filled d or f shell, its levels are less sure, since its starting structures and spins come from semilocal functionals, and a hybrid too can misplace such a shell.", "In the study in r²SCAN, the last hole at a charge of +1 is bound hardly more deeply, if at all, than one that traps itself in the perfect crystal, which gains 0.19 eV with its self-interaction avoided. So it may belong or pass to the host, and that charge may not be stable. In our tests on oxides of Zn, Cd or main-group metals, DD-RSH-CAM's gap was usually wider than the measured one, in nine of them by 0.7 eV on average. So this gap may be too wide, and levels may lie nearer one edge or both than is given.", "The search can miss holes that are trapped on separate anions, and the hybrid was given a further start for them only where its notes say so, on one choice of atoms. So a state with several holes may lie lower than any here, by some tenths of an eV or more, which would move or add levels on the valence band's side.", "A further hole began with its spin parallel to the others. "]}, "run_times": ["HSE06 single point, with a search for lower states, in our DFT code (72 atoms): 282 s on 8 vCPUs (AMD EPYC).", "HSE06 relaxation, with a search for lower states, in our DFT code (72 atoms): 135 s on 8 vCPUs (AMD EPYC).", "HSE06 band edges of the host in our DFT code (6 atoms): 7 s on 16 vCPUs (AMD EPYC).", "HSE06 relaxation of the host's own cell in our DFT code (6 atoms): 16 s on 8 vCPUs (AMD EPYC).", "HSE06 band edges of the host in our DFT code (6 atoms): 15 s on 8 vCPUs (AMD EPYC).", "HSE06 relaxation, with a search for lower states, in our DFT code, 4 runs (72 atoms): 14 to 39 s each on one H200.", "DD-RSH-CAM single point, with a search for lower states, in our DFT code (72 atoms): 334 s on 8 vCPUs (AMD EPYC).", "DD-RSH-CAM relaxation, with a search for lower states, in our DFT code, 2 runs (72 atoms): 217 to 2,485 s each on 8 vCPUs (AMD EPYC).", "DD-RSH-CAM band edges of the host in our DFT code (6 atoms): 11 s on 16 vCPUs (AMD EPYC).", "DD-RSH-CAM relaxation of the host's own cell in our DFT code (6 atoms): 16 s on 8 vCPUs (AMD EPYC).", "DD-RSH-CAM band edges of the host in our DFT code (6 atoms): 15 s on 8 vCPUs (AMD EPYC).", "DD-RSH-CAM relaxation, with a search for lower states, in our DFT code, 4 runs (72 atoms): 25 to 60 s each on one H200.", "HSE06 single point, with a search for lower states, in our DFT code (72 atoms): 13 s on one H200.", "DD-RSH-CAM single point, with a search for lower states, in our DFT code (72 atoms): 16 s on one H200.", "HSE06 single point of a reference in our DFT code, 2 runs (2 atoms): 22 to 34 s each on 8 vCPUs (AMD EPYC).", "r²SCAN single point, with a search for lower states, in our DFT code, 3 runs (72 atoms): 32 to 74 s each on 8 vCPUs (AMD EPYC).", "r²SCAN single point of a reference in our DFT code, 2 runs (2 atoms): 3 to 11 s each on 8 vCPUs (AMD EPYC)."]}